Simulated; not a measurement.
{"formula": "Y3CrO6", "space_group": "R-3", "property": "electronic permittivity and Born charges", "method": {"name": "HSE06 perturbation theory, with the ions held, on the structure from r²SCAN+U (U = 1 eV on Cr), in its magnetic order", "program": "dft", "known_error": "In our tests of HSE06 on 15 magnetic insulators, beside four in which it gave no value or didn't finish, the electronic permittivity was typically 6% from the measured one, and no crystal's mean error was much over 10%, except in two compounds of Eu, whose values were 20 and 51% too high."}, "notes": ["The indices and the reflectance, at normal incidence, hold well below the gap and above the vibrations, and the polarisability is by Clausius and Mossotti's relation. A single permittivity is a mean over directions, and the single index and the reflectance follow from the mean electronic permittivity. The principal indices are listed lowest first, and the birefringence is their spread.", "Tensors have x along a and y in the plane of a and b, and a Born tensor is that of the atom at its site's listed position, with a row for each direction of the field. An element's sites are numbered in the structure's order.", "The structure's stability wasn't tested in HSE06.", "The remaining notes are on the crystal's structure and ground state.", "In our tests on oxides, the gap in r²SCAN with a U missed measured ones by 0.5 eV on average, and was about as often too wide as too narrow.", "r²SCAN+U can choose the wrong magnetic order, or give one to a crystal that really has none."], "caution": "The crystal's structure or ground state is in some doubt; see the notes after the results.", "values": {"electronic_permittivity": 3.83, "refractive_index": 1.96, "principal_refractive_indices": [1.934, 1.967, 1.967], "birefringence": 0.034, "reflectance_below_the_gap": 0.105, "electronic_polarisability_Å3_per_formula_unit": 15.6, "electronic_permittivity_tensor": [[3.87, 0, 0], [0, 3.87, 0], [0, 0, 3.74]], "born_charges_e": [{"site": "Y", "mean": 3.67, "tensor": [[3.78, 0.02, 0.01], [0.05, 3.68, 0.02], [-0.11, 0, 3.56]]}, {"site": "Cr1", "mean": 3.03, "tensor": [[2.83, -0.02, 0], [0.02, 2.83, 0], [0, 0, 3.44]]}, {"site": "Cr2", "mean": 3.19, "tensor": [[3.6, 0.12, 0], [-0.12, 3.6, 0], [0, 0, 2.36]]}, {"site": "O1", "mean": -2.37, "tensor": [[-2.44, 0.16, -0.22], [0.14, -2.75, 0.41], [-0.23, 0.49, -1.9]]}, {"site": "O2", "mean": -2.35, "tensor": [[-2.02, 0.07, -0.1], [0.1, -2.4, 0.46], [0.01, 0.38, -2.62]]}]}, "structure": {"cell": {"a": 9.345, "c": 10.662}, "sites": [["Y", "18f", 0.0426, 0.2676, 0.2017], ["Cr", "3a", 0, 0, 0], ["Cr", "3b", 0, 0, 0.5], ["O", "18f", 0.0279, 0.1841, 0.8868], ["O", "18f", 0.0284, 0.2021, 0.4031]], "relaxed_in": "r²SCAN+U (U = 1 eV on Cr)", "starting_structure": "a calculated one from the Alexandria database"}, "ground_state": {"method": "r²SCAN+U", "program": "dft", "energy_above_hull_meV_per_atom": 30, "magnetic_order": "ferromagnetic", "kind_of_order_is_decided_in_this_method": false}, "notes_on_the_results": {"notes": ["The remaining notes are on the crystal's structure and ground state.", "The magnetic order is undecided, since the lowest states are too close to rank with confidence."]}, "run_times": {"this_property": ["HSE06 single point (20 atoms, 3×3×3 k-mesh, spin-polarised): 18 s on 16 vCPUs (AMD EPYC).", "HSE06 DFPT permittivity and Born charges with their ground state (20 atoms, 3×3×3 k-mesh, further k-points of its own for the field's response, spin-polarised): 2.6 min on 32 vCPUs (AMD EPYC).", "Together these used 88 vCPU-minutes."]}}